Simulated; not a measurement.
{"formula": "NaCoTiSe3", "space_group": "P2_1/m", "property": "relaxed structure and formation energy", "method": {"name": "r²SCAN", "program": "dft", "known_error": "On compounds other than oxides and halides in our tests, it missed measured formation enthalpies by 0.06 eV per atom and volumes by 1.6% on average. Its competing phases and elements may have used any of our builds. Put on one zero, their energies agreed within 0.13 meV per atom in nine of ten, but about one magnetic run in fifty ended in another state."}, "notes": ["A learned potential took the relaxation's first steps, and DFT finished it. No distortion of lower symmetry was looked for, except any that an order of spins or orbitals brings, so the crystal may be unstable against one.", "The hull is built from a list of measured and predicted phases of these elements, in the same method. Most of those were relaxed by a learned potential and then loosely by DFT, which in a few left the potential's cell as it was.", "In our tests the cohesive energies of 22 transition metals missed by 0.4 eV per atom on average, and a compound carries its elements' errors in proportion.", "A label such as Se1 counts that element's sites, in the structure's order.", "Our list of phases has no other structure of this formula, so none was compared.", "Its gap is called direct or indirect in the zone of the magnetic cell, which is twice as large as the crystal's primitive cell and folds its bands.", "r²SCAN's large moments can open a gap in a chalcogenide or pnictide of Fe, Co or Ni that is really a metal, as FeSe is, though a real gap may also be over twice as wide.", "r²SCAN can choose the wrong magnetic order, or give one to a crystal that really has none.", "r²SCAN puts the magnetic metals Cr, Fe and Co too low in energy beside many of their compounds, so this crystal's energy above the hull may be too high."], "caution": "Some of these results are doubtful; see the notes after them.", "structure": {"cell": {"a": 7.774, "b": 3.663, "c": 9.35, "beta": 109.39}, "sites": [["Na", "2e", 0.2439, 0.25, 0.2667], ["Co", "2e", 0.0791, 0.25, 0.6023], ["Ti", "2e", 0.694, 0.25, 0.1716], ["Se", "2e", 0.0882, 0.25, 0.8569], ["Se", "2e", 0.5567, 0.25, 0.8676], ["Se", "2e", 0.7476, 0.25, 0.4535]], "relaxed_in": "r²SCAN", "before_relaxation": {"source": "a calculated one from the Alexandria database", "space_group": "P2_1/m", "cell": {"a": 7.997, "b": 3.614, "c": 9.322, "beta": 110.82}, "sites": [["Na", "2e", 0.2314, 0.25, 0.254], ["Co", "2e", 0.084, 0.25, 0.5979], ["Ti", "2e", 0.6954, 0.25, 0.1729], ["Se", "2e", 0.0928, 0.25, 0.8553], ["Se", "2e", 0.554, 0.25, 0.864], ["Se", "2e", 0.7629, 0.25, 0.4637]]}}, "values": {"formation_energy_eV_per_atom": -1.054, "energy_above_hull_meV_per_atom": 1, "cohesive_energy_eV_per_atom": 4.07, "band_gap_eV": 0.3, "gap_is_direct": false, "least_direct_gap_eV": 0.49, "density_g_per_cm3": 4.85, "volume_Å3_per_atom": 20.93, "magnetic_order": "antiferromagnetic", "kind_of_order_is_decided_in_this_method": true, "net_moment_μB_per_formula_unit": 0.0, "dimensions_of_bonding": 3, "is_polar": false, "nearest_neighbours_Å": {"Co–Se": 2.36, "Ti–Se": 2.53, "Na–Se": 2.94}, "neighbours": {"Na": "8 Se (6 at 2.94 to 3.18 and 2 at 3.61 to 3.72 Å), 2 Co at 3.63 Å and 2 Na at 3.66 Å", "Co": "4 Se (1 at 2.36, 2 at 2.43 and 1 at 2.49 Å), 2 Co at 2.64 Å and 2 Ti at 2.91 Å [CoSe₄ tetrahedron, angles 98 to 115°]", "Ti": "6 Se at 2.53 to 2.68 Å and 2 Co at 2.91 Å [TiSe₆ octahedron, angles 81 to 103°]", "Se1": "1 Co at 2.36 Å, 2 Ti at 2.57 Å and 3 Na (2 at 3.06 and 1 at 3.61 Å)", "Se2": "3 Ti (2 at 2.61 and 1 at 2.68 Å) and 2 Na at 2.94 Å", "Se3": "3 Co (2 at 2.43 and 1 at 2.49 Å), 1 Ti at 2.53 Å and 3 Na (2 at 3.18 and 1 at 3.72 Å)"}, "shortest_distances_of_other_pairs_Å": {"Ti–Ti": 3.66, "Na–Ti": 3.89}, "lowest_mixture_of_other_formulas": [{"formula": "Na2TiSe3", "space_group": "C2/m", "share_of_atoms": 0.4, "formation_energy_eV_per_atom": -1.349, "structure_is_by_analogy": true}, {"formula": "NaTi3Se6", "space_group": "R-3", "share_of_atoms": 0.333, "formation_energy_eV_per_atom": -1.365, "structure_is_by_analogy": true}, {"formula": "CoSe", "space_group": "F-43m", "share_of_atoms": 0.2, "formation_energy_eV_per_atom": -0.304, "structure_is_by_analogy": true}, {"formula": "Co", "share_of_atoms": 0.067}], "energy_above_that_mixture_meV_per_atom": 1}, "notes_on_the_results": {"notes": ["Through its 8 Se, Na shares faces with 2 Na and 1 Ti, edges with 4 Na, 3 Co and 3 Ti, and corners with 6 Co and 6 Ti. Through its 4 Se, Co shares edges with 3 Na, 2 Co and 2 Ti, and corners with 6 Na, 2 Co (Co–Se–Co 98°) and 1 Ti. Through its 6 Se, Ti shares a face with 1 Na, edges with 3 Na, 2 Co and 4 Ti, and corners with 6 Na and 1 Co.", "The formation energy is relative to bcc Na, ferromagnetic fcc Co (lower in r²SCAN than its usual form), ω-Ti (lower in r²SCAN than its usual form) and trigonal Se.", "The relaxed crystal is itself among the listed phases, one from Alexandria.", "In its magnetic order, a distortion shifts atoms by up to 0.01 Å, which is averaged out in the structure that is given."]}, "run_times": {"relaxation_and_ground_state": ["The learned potential PET-OMat, first guess at the structure, which DFT may not use (12 atoms): 7 s on 4 vCPUs (Intel Xeon).", "r²SCAN single point, 2 runs (12 atoms): 34 s (180 k-points, light settings) and 36 s (40 k-points, spin-polarised) on 4 vCPUs (Intel Xeon).", "r²SCAN single point, 15 runs (spin-polarised): from 9 s (12 atoms, 180 k-points, light settings) to 62 s (24 atoms, 96 k-points) on 16 vCPUs, summing to 6.9 min.", "r²SCAN relaxation, 3 runs (spin-polarised): from 40 s (24 atoms, 36 k-points, 6 steps) to 85 s (24 atoms, 36 k-points, 8 steps) on 16 vCPUs (Intel Xeon), summing to 2.9 min.", "r²SCAN single point with band energies, 3 runs (24 atoms, 96 k-points, spin-polarised): from 77 s (bands at 30 k-points) to 97 s (bands at 52 k-points) on 16 vCPUs, summing to 4.3 min.", "Together these used 3.9 vCPU-hours."]}}